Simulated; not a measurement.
{"formula": "ZnP", "space_group": "Pbca", "property": "relaxed structure and formation energy", "method": {"name": "r²SCAN", "program": "dft", "known_error": "On compounds other than oxides and halides in our tests, it missed measured formation enthalpies by 0.06 eV per atom and volumes by 1.6% on average. Its competing phases and elements may have used any of our builds. Put on one zero, their energies agreed within 0.13 meV per atom in nine of ten, but about one magnetic run in fifty ended in another state."}, "notes": ["A learned potential took the relaxation's first steps, and DFT finished it. No distortion of lower symmetry was looked for, except any that an order of spins or orbitals brings, so the crystal may be unstable against one.", "The hull is built from a list of measured and predicted phases of these elements, in the same method. Most of those were relaxed by a learned potential and then loosely by DFT, which in a few left the potential's cell as it was.", "The formation energy is relative to hcp Zn and black P (measured enthalpies usually start from red P or else from white P, which lies higher).", "Our list of phases has no other structure of this formula, so none was compared."], "values": {"formation_energy_eV_per_atom": -0.254, "energy_above_hull_meV_per_atom": 43, "cohesive_energy_eV_per_atom": 2.68, "band_gap_eV": 1.07, "gap_is_direct": false, "least_direct_gap_eV": 1.41, "density_g_per_cm3": 4.66, "volume_Å3_per_atom": 17.17, "magnetic_order": "none", "dimensions_of_bonding": 3, "is_polar": false, "nearest_neighbours_Å": {"P–P": 2.19, "Zn–P": 2.37}, "neighbours": {"Zn": "4 P at 2.37 to 2.54 Å and 1 Zn at 2.60 Å [ZnP₄, with angles of 91 to 133°]", "P": "1 P at 2.19 Å and 4 Zn at 2.37 to 2.54 Å"}, "lowest_mixture_of_other_formulas": [{"formula": "Zn3P2", "space_group": "P4_2/nmc", "share_of_atoms": 0.625, "formation_energy_eV_per_atom": -0.277, "structure_is_from": "the Materials Project"}, {"formula": "ZnP2", "space_group": "P4_32_12", "share_of_atoms": 0.375, "formation_energy_eV_per_atom": -0.331, "structure_is_from": "the Materials Project"}], "energy_above_that_mixture_meV_per_atom": 43}, "structure": {"cell": {"a": 5.404, "b": 6.97, "c": 7.292}, "sites": [["Zn", "8c", 0.0305, 0.1186, 0.1359], ["P", "8c", 0.1309, 0.5675, 0.9052]], "relaxed_in": "r²SCAN", "before_relaxation": {"source": "a calculated one, made by putting other elements into a structure from the Materials Project or the Crystallography Open Database and relaxing it with the learned potential PET-OMat", "space_group": "Pbca", "cell": {"a": 5.427, "b": 7.04, "c": 7.354}, "sites": [["Zn", "8c", 0.0327, 0.1206, 0.1364], ["P", "8c", 0.1311, 0.5672, 0.9049]]}}, "notes_on_the_results": {"notes": ["Through its 4 P, Zn shares an edge with 1 Zn, and corners with 10 Zn (Zn–P–Zn 80 to 142°).", "The relaxed crystal is itself among the listed phases, one built by analogy.", "No moments survive from a start with parallel spins.", "The band gap is indirect, from a point near k = (0.44, 0.01, 0) to a point near k = (0, 0, 0.4). The least direct gap lies at a point near k = (0.34, 0.2, 0.07). Here k is in the reciprocal axes of the conventional cell.", "At its size, the gap in r²SCAN is typically 20 to 40% too narrow, by our tests, and can be under half the real one."]}, "run_times": {"relaxation_and_ground_state": ["The learned potential PET-MAD, first guess at the structure, which DFT may not use (16 atoms): 14 s on 4 vCPUs (Intel Xeon).", "r²SCAN single point, 2 runs (16 atoms): 11 s (48 k-points, spin-polarised) and 22 s (160 k-points) on 4 vCPUs.", "r²SCAN relaxation (16 atoms, 48 k-points, 5 steps): 18 s on 4 vCPUs (Intel Xeon Platinum 8375C).", "r²SCAN single point with band energies, 5 runs (16 atoms, 48 k-points): from 12 s (bands at 17 k-points) to 42 s (bands at 77 k-points) on 4 vCPUs, summing to 1.8 min.", "Together these used 12 vCPU-minutes."]}}